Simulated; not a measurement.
{"formula": "Ga2SbAs", "space_group": "P-4m2", "property": "point defect", "of": {"defect": "Ga vacancy"}, "method": {"name": "HSE06 supercell at one k-point, with the atoms held where r²SCAN+rVV10 left them after a search in PBEsol, and corrected for its size", "program": "VASP 6.6.1, with our DFT code for the band gap and the permittivities, our DFT code for the step to the valence-band top, and pydefect 0.10.1 for the correction", "known_error": "This sort of defect wasn't checked systematically, but donors' levels deeper than 0.1 eV were 0.3 eV from measured ones on average, and anion vacancies' 0.5 eV. Any check of this hybrid's levels against measurement, here or in the notes, used r²SCAN's step from the supercell's highest filled level to the valence-band top. None was repeated with the hybrid's own step, which is used here. That step is calculated in our DFT code, and is taken to be the same in VASP."}, "notes": ["Charges from +1 to −3 were calculated, in a supercell of 48 atoms whose images lie 11.0 Å apart. There, at one mean-value k-point, away from Γ, VASP relaxed 23 defect structures with PBEsol, and then, with r²SCAN+rVV10, the best at each charge that the defect held. A relaxation stops, often at its first step in the second functional, once it is predicted to gain under 4 meV more in the first or 8 meV in the second, and that gain is counted. One that runs out of steps may have up to 50 meV left. The size correction (after Kumagai and Oba) uses a static permittivity of 15.9. Across a direct gap of only 0.32 eV that permittivity may be too large, and so the correction too small.", "The remaining notes are on the crystal's structure and ground state.", "The ground state's two gaps alone don't show whether spin–orbit coupling has inverted the bands.", "With spin–orbit coupling a gap in r²SCAN+rVV10 is usually too narrow, unless the bands are inverted, so it needn't be nearer the real one than the gap without."], "caution": "Some of these results are doubtful; see the notes after them.", "values": {"host_band_gap_eV": 0.66, "stable_charges": [1, -1, -2], "further_charges_may_be_stable": true, "transition_levels": [{"charges": "+1/-1", "above_valence_band_eV": 0.2, "below_conduction_band_eV": 0.47}, {"charges": "-1/-2", "above_valence_band_eV": 0.58, "below_conduction_band_eV": 0.08}]}, "structure": {"cell": {"a": 4.157, "c": 5.88}, "sites": [["Ga", "2g", 0, 0.5, 0.2672], ["Sb", "1a", 0, 0, 0], ["As", "1c", 0.5, 0.5, 0.5]], "relaxed_in": "r²SCAN+rVV10", "starting_structure": "an ordered model of a disordered alloy, made by putting other elements into a structure from the Materials Project or the Crystallography Open Database and relaxing it with the learned potential PET-OMat"}, "ground_state": {"method": "r²SCAN+rVV10", "program": "our DFT code", "energy_above_hull_meV_per_atom": 35, "magnetic_order": "none"}, "notes_on_the_results": {"notes": ["VASP then ran HSE06 on five of the defect's structures and on the perfect cell, with the atoms held. Those are the states that were stable in r²SCAN or might become so, and the hybrid hasn't tested any other charge. The valence-band top is the perfect cell's highest level, moved by HSE06's own step from its k-point to the true top, and the gap of 0.7 eV is HSE06's by our DFT code. These values leave out spin–orbit coupling, which narrows the ground state's gap by 0.18 eV. The step from the perfect cell's highest filled level to the valence-band top is 0.56 eV, by two HSE06 runs in our DFT code on r²SCAN+rVV10's structures: the perfect supercell at its one k-point, and the crystal's own cell on a k-mesh. Having only one k-point shifts that level, usually downwards through the exact exchange, and counting the step from it cancels that error.", "As the Fermi level rises through the gap, the defect's charge goes from +1 to −1, then −2. (+1/−1) lies 0.20 eV above the valence-band top and 0.47 eV below the conduction-band bottom. It takes more than one electron at once (negative U), and there the charge 0 lies 0.18 eV higher by a hydrogen-like estimate. (−1/−2) lies 0.58 eV above the valence-band top and 0.08 eV below the conduction-band bottom.", "Counting from the valence-band top, the study from r²SCAN+rVV10's energies, in the same gap, has (+1/−1) at 0.04 eV; (−1/−2) at 0.47 eV.", "At a charge of −2, with one unpaired electron and 57% of the atoms' spin on two Sb, its 2 nearest As (at first 2.49 Å away) move about 0.15 Å inwards, and its 2 nearest Sb (at first 2.61 Å away) move about 0.35 Å inwards. At a charge of −1, its 2 nearest As (at first 2.49 Å away) move about 0.15 Å inwards, and its 2 nearest Sb (at first 2.61 Å away) move about 0.4 Å inwards, and two Sb have formed a bond of 3.22 Å. At a charge of +1, one Sb atom nearby moves 2.2 Å, into the empty site, and then has 2 As at 2.69 Å and 1 Sb at 2.86 Å.", "At a charge of −1 or above, the vacancy's holes can bond the anions around it in many ways. So further starting structures brought those anions together, or moved one towards the empty site. The most promising new structures, if any, were also relaxed in r²SCAN+rVV10, and count where it finds them clearly lower. A still lower one isn't ruled out. That near the conduction-band bottom, and at so high a charge, (−1/−2) may not lie in the gap at all, given the error of the correction for the cell's size.", "At a charge of +1 it has in effect become Sb on Ga's site beside a vacancy of Sb. No barrier to that change was calculated, so a plain vacancy may persist, with other levels. Only the nearest neighbours are listed, so longer bonds may be left out.", "The closed shell at a charge of −3 didn't come out stable, but may be, since in r²SCAN the size correction and the valence-band top's move to HSE06's come to over two thirds of its level's height.", "The remaining notes are on the crystal's structure and ground state.", "In r²SCAN+rVV10, a gap as narrow as this crystal's is often half the real one, or less."]}, "run_times": {"this_property": ["Our DFT code, r²SCAN single point, 2 runs (4 atoms): 5 s (96 k-points) and 7 s (392 k-points) on 4 vCPUs (AMD EPYC).", "Our DFT code, r²SCAN single point with band energies, 4 runs (4 atoms): from 7 s (216 k-points, bands at 13 k-points) to 9 s (216 k-points, bands at 138 k-points) on 4 vCPUs (AMD EPYC), summing to 30 s.", "Our DFT code, HSE06 single point with band energies (4 atoms, 245 k-points, bands at 3 k-points): 44 s on 16 vCPUs (AMD EPYC).", "Our DFT code, r²SCAN DFPT Γ-point phonons, permittivity and Born charges with their ground state (4 atoms, 392 k-points, 4,400-point k-mesh for the density and further k-points of its own for the field's response): 47 s on 16 vCPUs (AMD EPYC).", "pydefect, finite-size charge corrections, 30 runs: 2 to 3 s each on 4 vCPUs, summing to 63 s.", "Our DFT code, HSE06 single point of the perfect supercell for the step to the valence-band top (48 atoms, 1 k-point): 13 s on 16 vCPUs (Intel Xeon).", "Our DFT code, HSE06 single point with band edges for the step to the valence-band top (4 atoms, 180 k-points): 7 s on 16 vCPUs (Intel Xeon).", "Its runs, timed or not, include those on the perfect crystal, and the semilocal search for the defect's structures."]}}